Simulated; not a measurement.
{"formula": "KH2C10O8S4", "space_group": "P-1", "property": "optical response and colour of a metal", "method": {"name": "r²SCAN", "program": "dft", "known_error": "In our tests on 21 metals, its reflectance near 633 nm missed the measured one by 4 percentage points in the median, but by 19 to 28 in copper, TiN and AuAl₂, and in an earlier test by 38 in VN."}, "notes": ["The spectrum is that of independent particles, without local fields or spin–orbit coupling. The free electrons' damping isn't calculated, but taken as 0.1 eV. The transitions between bands are smeared by 0.1 eV, and their lifetimes, which would smooth peaks and dips, are left out.", "A reflectance is a flat surface's at normal incidence, and the colour is that of its mirror reflection in daylight. They and ε are means over polarisations. The film is free-standing and has that mean ε, and the sunlight is AM1.5G. The sphere is far smaller than the wavelength, and a value for a range is a mean over photon energy. The dip is the lowest clear local minimum from 390 to 750 nm, and its place is only rough.", "The lowest plasmon is taken as the first energy at which ε₁ rises through zero with an ε₂ under 2, or under 5 if that zero is sharp. The strongest peak of energy loss can lie far higher."], "caution": "Some of these results are doubtful; see the notes after them.", "structure": {"cell": {"a": 5.267, "b": 5.859, "c": 11.259, "alpha": 88.12, "beta": 85.55, "gamma": 85.18}, "sites": [["K", "1a", 0, 0, 0], ["H", "2i", 0.2473, 0.4639, 0.8662], ["C", "2i", 0.0921, 0.5089, 0.4526], ["C", "2i", 0.3287, 0.2187, 0.7301], ["C", "2i", 0.3858, 0.4388, 0.2646], ["C", "2i", 0.4595, 0.6326, 0.3109], ["C", "2i", 0.5167, 0.6861, 0.846], ["O", "2i", 0.1851, 0.2794, 0.8225], ["O", "2i", 0.311, 0.6234, 0.9036], ["O", "2i", 0.3085, 0.0514, 0.6693], ["O", "2i", 0.3632, 0.1574, 0.1246], ["S", "2i", 0.1351, 0.3118, 0.3409], ["S", "2i", 0.2911, 0.7296, 0.4396]], "relaxed_in": "r²SCAN", "starting_structure": "a measured one from the Crystallography Open Database"}, "values": {"unscreened_plasma_energy_of_free_electrons_eV": 1.01, "least_unscreened_plasma_energy_over_polarisations_eV": 0.02, "polarisation_of_plasmon_and_onset": "in the direction in which the crystal conducts best", "lowest_plasmon_eV": 0.86, "interband_onset_eV": 3.53, "width_of_clear_window_above_plasmon_eV": 2.67, "reflectance_percent": {"450 nm": 14, "550 nm": 16, "633 nm": 13, "650 nm": 12}, "permittivity_at_633_nm": {"ε1": 4.8, "ε2": 0.6}, "dip_in_reflectance": {"wavelength_nm": 480, "reflectance_percent": 9}, "interband_ε2": {"0.5 eV": 0.0, "0.75 eV": 0.0, "1 eV": 0.0, "1.25 eV": 0.01, "1.5 eV": 0.19, "2 eV": 0.66, "3 eV": 1.3, "5 eV": 3.2}, "colour_CIELAB": {"L*": 46, "a*": -8, "b*": 7, "C*": 10}, "sunlight_absorbed_by_an_opaque_piece_percent": 86, "daylight_through_a_10_nm_film_percent": 78, "width_of_hyperbolic_range_eV": 0.54, "absorption_of_a_small_sphere_in_water_um2_per_um3": {"400 to 700 nm": 5.4, "700 to 1350 nm": 0.62}, "mean_interband_ε2_from_800_to_2500_nm": 0.03}, "ground_state": {"method": "r²SCAN", "program": "dft", "energy_above_hull_meV_per_atom": 212, "magnetic_order": "none"}, "notes_on_the_results": {"notes": ["The free electrons' plasma energy is 1.01 eV (1.7 along b, 0.1 nearly perpendicular to the bc plane and 0.0 perpendicular to the ab plane). The plasmon is given for light polarised in the direction in which the crystal conducts best. With the transitions between bands, the lowest plasmon lies at 0.86 eV, where that polarisation's ε₁ rises through zero and ε₂, with the free electrons' part, is 0.47.", "Up to 8 eV, the mean ε₂ of the transitions between bands has 5 peaks, of which the lowest in energy and the most prominent are 3.2 at 2.3 eV, 3.6 at 3.9 eV, 3.2 at 5.0 eV and 3.0 at 7.3 eV. For light polarised in the direction in which the crystal conducts best, the ε₂ of the transitions between bands first reaches 1 at 3.53 eV. It stays under 1 from the plasmon up to 3.53 eV, which is a clear window of 2.67 eV.", "At 633 nm, by axis, ε is 2.1 + 0.19i at 53° from a, 3.4 + 0.53i at 33° from b and 8.9 + 1.1i at 47° from c. Depending on the polarisation, the reflectance runs from 4 to 25%, a contrast of 22 points by the unrounded values.", "Between 0.5 and 5 eV, a small sphere of it in water absorbs with its most prominent peak at 4.11 eV, where its cross-section for each volume is 28 μm² per μm³ and ε is −0.87 + 3.8i for the polarisation that absorbs most. The sphere's plasmon needs ε₁ near −3.5 and a small ε₂.", "From 0.3 eV, the lowest energy that is looked at, to 0.84 eV the crystal is hyperbolic: ε₁ is negative for one polarisation and positive for another, and in both larger in size than ε₂. The loss matters least at 0.52 eV, where ε is −7.0 + 2.1i perpendicular to the ac plane and 5.2 + 0.00i at 43° from c. Its upper end is set by the negative ε₁, and just beyond it ε is −0.42 + 0.45i at 17° from b.", "Its free electrons move almost only along one direction. Such a metal often opens a gap by a Peierls distortion, which needs a larger cell or less symmetry than the relaxation allows.", "The remaining notes are on the crystal's structure and ground state.", "The ground state's Fermi level lies about 0.3 eV above a gap of about 1.5 eV, with 1 electron between them for every 25 atoms, and about 0.3 eV below a gap of about 1.1 eV, with 1 hole between them for every 25 atoms."]}, "run_times": {"this_property": ["r²SCAN single point with independent-particle optics (25 atoms, 192 k-points, 107 empty bands): 37 min on 16 vCPUs (AMD EPYC)."]}}